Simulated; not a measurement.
{"formula": "YCo5P3", "space_group": "Cmcm", "property": "relaxed structure and formation energy", "method": {"name": "r²SCAN", "program": "dft", "known_error": "On magnetic metals in our tests, it missed measured formation enthalpies by 0.08 eV per atom and volumes by 2% on average. Its competing phases and elements may have used any of our builds. Put on one zero, their energies agreed within 0.13 meV per atom in nine of ten, but about one magnetic run in fifty ended in another state."}, "notes": ["A learned potential took the relaxation's first steps, and DFT finished it. No distortion of lower symmetry was looked for, except any that an order of spins or orbitals brings, so the crystal may be unstable against one.", "The hull is built from a list of measured and predicted phases of these elements, in the same method. Most of those were relaxed by a learned potential and then loosely by DFT, which in a few left the potential's cell as it was.", "In our tests the cohesive energies of 22 transition metals missed by 0.4 eV per atom on average, and a compound carries its elements' errors in proportion.", "The states at the Fermi level are averaged over about 0.1 eV.", "A label such as Co1 counts that element's sites, in the structure's order.", "The formation energy is relative to hcp Y (ferromagnetic in r²SCAN, unlike the real metal; the moments lower that metal by about 40 meV per Y atom), ferromagnetic fcc Co (lower in r²SCAN than its usual form) and black P (measured enthalpies usually start from red P or else from white P, which lies higher).", "r²SCAN puts the magnetic metals Cr, Fe and Co too low in energy beside many of their compounds, so one that has been made can seem unstable, most of all where that element is among its competing phases. In our tests, the formation energies of CoSb, Co₂P, Zr₂Co, HfCo₂, FeGe, FeSi and Cr₃Si lay about 0.1 to 0.2 eV per atom above measured ones, but those of Pt's alloys with Cr or Fe (CrPt₃, FePt, FePt₃ and Fe₃Pt) lay about as far below.", "r²SCAN can give a metal moments that are too large, or that the real one lacks, and can choose the wrong order."], "values": {"formation_energy_eV_per_atom": -0.702, "energy_above_hull_meV_per_atom": 70, "cohesive_energy_eV_per_atom": 4.91, "band_gap_eV": 0.0, "states_at_fermi_level_per_eV_per_atom": 0.38, "unenhanced_sommerfeld_coefficient_mJ_per_K2_per_mol_of_atoms": 0.91, "density_g_per_cm3": 6.99, "volume_Å3_per_atom": 12.57, "magnetic_order": "ferromagnetic", "kind_of_order_is_decided_in_this_method": true, "net_moment_μB_per_formula_unit": 3.06, "dimensions_of_bonding": 3, "is_polar": false, "nearest_neighbours_Å": {"Co–P": 2.11, "Y–P": 3.0}, "neighbours": {"Y": "7 P (4 at 3.00, 2 at 3.06 and 1 at 3.19 Å), 12 Co at 3.13 to 3.48 Å and 2 Y at 3.56 Å", "Co1": "4 P at 2.27 Å, 6 Co (2 at 2.39 and 4 at 2.50 Å) and 2 Y at 3.34 Å", "Co2": "4 P (1 at 2.11, 1 at 2.20 and 2 at 2.34 Å), 5 Co (1 at 2.39, 2 at 2.61 and 2 at 2.64 Å) and 2 Y at 3.13 Å [CoP₄ tetrahedron, uneven bonds, angles 99 to 123°]", "Co3": "4 P (1 at 2.23 and 3 at 2.26 Å), 5 Co (1 at 2.29, 2 at 2.50 and 2 at 2.61 Å) and 2 Y at 3.19 Å", "P1": "6 Co (2 at 2.20 and 4 at 2.26 Å) and 3 Y (2 at 3.06 and 1 at 3.19 Å)", "P2": "7 Co at 2.11 to 2.34 Å and 2 Y at 3.00 Å"}, "lowest_mixture_of_other_formulas": [{"formula": "Y2Co12P7", "space_group": "P-6", "share_of_atoms": 0.636, "formation_energy_eV_per_atom": -0.726, "structure_is_by_analogy": true}, {"formula": "Y5Co19P12", "space_group": "P-62m", "share_of_atoms": 0.364, "formation_energy_eV_per_atom": -0.83, "structure_is_from": "the Materials Project"}], "energy_above_that_mixture_meV_per_atom": 62}, "structure": {"cell": {"a": 3.559, "b": 11.356, "c": 11.197}, "sites": [["Y", "4c", 0, 0.1606, 0.25], ["Co", "4a", 0, 0, 0], ["Co", "8f", 0, 0.1985, 0.5698], ["Co", "8f", 0, 0.4504, 0.1478], ["P", "4c", 0, 0.8795, 0.25], ["P", "8f", 0, 0.3821, 0.5391]], "relaxed_in": "r²SCAN", "before_relaxation": {"source": "a calculated one from the Alexandria database", "space_group": "Cmcm", "cell": {"a": 3.585, "b": 11.345, "c": 11.307}, "sites": [["Y", "4c", 0, 0.1571, 0.25], ["Co", "4a", 0, 0, 0], ["Co", "8f", 0, 0.1994, 0.571], ["Co", "8f", 0, 0.4464, 0.143], ["P", "4c", 0, 0.889, 0.25], ["P", "8f", 0, 0.3833, 0.5408]]}}, "notes_on_the_results": {"notes": ["Through its 7 P, Y shares faces with 2 Y, edges with 14 Co, and corners with 4 Y and 18 Co. Through its 4 P, Co1 shares edges with 2 Y and 8 Co, and corners with 4 Y and 8 Co (Co–P–Co 128 to 137°). Through its 4 P, Co2 shares edges with 3 Y and 5 Co, and corners with 3 Y and 13 Co (Co–P–Co 99 to 138°). Through its 4 P, Co3 shares edges with 3 Y and 6 Co, and corners with 4 Y and 10 Co (Co–P–Co 104 to 138°).", "The crystal lies 70 meV per atom above another structure of this formula, one from the Materials Project in space group Pnma. That structure has a formation energy of −0.772 eV per atom and 12.1 Å³ per atom, and is listed with 36 atoms in its primitive cell. On its own mesh of k-points, that structure's gap is zero in r²SCAN (a full calculation may find another magnetic order, and a gap that differs by about 1 eV). The Materials Project or the COD lists a sample in that space group.", "The relaxed crystal is itself among the listed phases, one built by analogy with a form of LaCo₅P₃."]}, "run_times": {"relaxation_and_ground_state": ["The learned potential PET-OMat, first guess at the structure, which DFT may not use (18 atoms): 9 s on 4 vCPUs (Intel Xeon).", "r²SCAN single point, 2 runs (18 atoms): 27 s (192 k-points, light settings) and 35 s (48 k-points, spin-polarised) on 4 vCPUs (Intel Xeon).", "r²SCAN single point, 21 runs: from 9 s (18 atoms, 480 k-points) to 3.2 min (72 atoms, 48 k-points, spin-polarised, light settings) on 16 vCPUs, summing to 22 min.", "r²SCAN relaxation, 5 runs: from 13 s (18 atoms, 192 k-points, 7 steps) to 5.1 min (36 atoms, 80 k-points, spin-polarised, 12 steps) on 16 vCPUs, summing to 12 min.", "r²SCAN single point, 10 runs (spin-polarised, light settings): from 33 s to 8.6 min (both of those: 36 atoms, 96 k-points) on 16 vCPUs, summing to 36 min.", "r²SCAN single point (36 atoms, 96 k-points, spin-polarised, light settings): 7.5 min on 32 vCPUs (Intel Xeon).", "r²SCAN relaxation, 6 runs (36 atoms, spin-polarised): from 4.9 min (80 k-points, 9 steps) to 47 min (96 k-points, 8 steps) on 16 vCPUs, summing to 2.6 h.", "r²SCAN single point with band energies (18 atoms, 450 k-points, bands at 168 k-points, spin-polarised): 86 s on 16 vCPUs (Intel Xeon).", "Together these used 65 vCPU-hours."]}}